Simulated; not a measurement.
{"formula": "Ca2Ge7O16", "space_group": "P-4b2", "property": "electric field gradients and quadrupole couplings", "method": {"name": "r²SCAN", "program": "dft", "known_error": "In our tests on 74 crystals, 83 quadrupole couplings of various elements lay typically 10% from the measured ones, and within 25% four times in five, though small ones can be far off."}, "notes": ["The gradients are for atoms at rest. Vzz is the tensor's principal value of largest size. A coupling is the size of eQVzz/h, for the isotope's tabulated quadrupole moment Q (Stone, IAEA, INDC(NDS)-0833, 2021). A site's number counts its element's sites in the structure's order.", "The remaining notes are on the crystal's structure and ground state.", "The gap in r²SCAN is typically 20 to 30% too narrow, by our tests."], "caution": "Some of these results are doubtful; see the notes after them.", "values": {"sites": {"Ca": {"Vzz_1e21_V_per_m2": -4.67, "asymmetry": 0.5, "isotope": "43Ca", "quadrupole_coupling_size_MHz": 4.61, "highest_NQR_line_MHz": 0.962}, "Ge1": {"Vzz_1e21_V_per_m2": -7.75, "asymmetry": 0.66, "isotope": "73Ge", "quadrupole_coupling_size_MHz": 36.7, "highest_NQR_line_MHz": 5.9}, "Ge2": {"Vzz_1e21_V_per_m2": 3.25, "asymmetry": 0.87, "isotope": "73Ge", "quadrupole_coupling_size_MHz": 15.4, "highest_NQR_line_MHz": 2.4}, "Ge3": {"Vzz_1e21_V_per_m2": -4.94, "asymmetry": 0.98, "isotope": "73Ge", "quadrupole_coupling_size_MHz": 23.4, "highest_NQR_line_MHz": 3.58}, "O1": {"Vzz_1e21_V_per_m2": 9.98, "asymmetry": 0.77, "Vzz_axis": "at 26° to its shortest bond (to Ge)", "isotope": "17O", "quadrupole_coupling_size_MHz": 6.18, "highest_NQR_line_MHz": 1.7}, "O2": {"Vzz_1e21_V_per_m2": 10.8, "asymmetry": 0.85, "Vzz_axis": "at 18° to its shortest bond (to Ge)", "isotope": "17O", "quadrupole_coupling_size_MHz": 6.69, "highest_NQR_line_MHz": 1.81}, "O3": {"Vzz_1e21_V_per_m2": 11.8, "asymmetry": 0.62, "Vzz_axis": "at right angles to c", "isotope": "17O", "quadrupole_coupling_size_MHz": 7.33, "highest_NQR_line_MHz": 2.07}, "O4": {"Vzz_1e21_V_per_m2": 11.1, "asymmetry": 0.61, "Vzz_axis": "at 17° to its shortest bond (to Ge)", "isotope": "17O", "quadrupole_coupling_size_MHz": 6.86, "highest_NQR_line_MHz": 1.94}}}, "structure": {"cell": {"a": 11.372, "c": 4.651}, "sites": [["Ca", "4g", 0.1648, 0.6648, 0], ["Ge", "2d", 0, 0.5, 0.5], ["Ge", "4g", 0.3664, 0.8664, 0], ["Ge", "8i", 0.0666, 0.1875, 0.4904], ["O", "8i", 0.001, 0.3833, 0.2519], ["O", "8i", 0.0279, 0.2805, 0.7759], ["O", "8i", 0.0678, 0.8598, 0.3387], ["O", "8i", 0.1698, 0.2343, 0.2312]], "relaxed_in": "r²SCAN", "starting_structure": "a measured one from the Crystallography Open Database"}, "ground_state": {"method": "r²SCAN", "program": "dft", "energy_above_hull_meV_per_atom": 2, "magnetic_order": "none"}, "notes_on_the_results": {"notes": ["By Löwdin's projections, O2's p orbital along the axis of Vzz holds 1.51 electrons, and the two across it 1.78 each on average; O3's p orbital along the axis of Vzz holds 1.49 electrons, and the two across it 1.79 each on average; O4's p orbital along the axis of Vzz holds 1.51 electrons, and the two across it 1.78 each on average. These counts move charge from anions to cations, so they compare only between sites with like neighbours, and to about 0.03 electron. They can explain a change of tens of percent in a gradient, but no smaller one.", "Where the asymmetry is near 1, Vzz's sign and axis say little."]}, "run_times": {"this_property": ["r²SCAN single point with electric field gradients (50 atoms, 72 k-points): 19 s on 16 vCPUs (AMD EPYC).", "r²SCAN single point (50 atoms, 72 k-points): 31 s on 16 vCPUs (AMD EPYC).", "Together these used 13 vCPU-minutes."]}}